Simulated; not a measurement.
{"series": "added F (3/4 for each (1×1) cell), on bare (100) faces of the class: group IV", "what_changes": "the material, and with it the slab's cell and thickness", "about": "These values are gathered from the members' own records, and the series may have further members that aren't given here. A pair of members is compared in the methods that have both. The methods disagree on it if two put it in opposite orders, each by more than any stated margin, and it's otherwise too close to tell if one is within that margin. Signs are counted likewise. A percentage is null where the mean size is within the margin. Agreement between methods doesn't show that they're right.", "quantities": [{"quantity": "the mean energy of 1/2 F₂(g) → F(surface), in eV", "methods_and_checks": ["r²SCAN+rVV10, on the lowest structures that a search on learned potentials and DFT's relaxations found. A mean or a change counts from the starting surface. RPBE, rev-vdW-DF2 and HSE06 are single points on the r²SCAN+rVV10 structures and lattice, and of those only rev-vdW-DF2 has dispersion. The cell keeps the untreated lattice, so a modified layer can be strained. Energies have no zero-point, thermal or spin–orbit terms, and none is a barrier. Against measurements, r²SCAN+rVV10 overbound atoms on metals by a mean 12% of their bonds (28% for halogens), where RPBE erred by 5%, and its shifts of levels were off by 38%. Both missed our marks. No binding energy was checked on a semiconductor."], "members": [{"member": "bare Ge(100), with buckled dimers (p(2×2)), at 4.7 per nm²", "note": "The added atoms lie on the surface, and break none of its back bonds.", "r²SCAN+rVV10": -3.77, "RPBE": -3.32, "rev-vdW-DF2": -3.48, "HSE06": -3.66}, {"member": "bare Si(100), with buckled dimers (p(2×2)), at 5.1 per nm²", "note": "The added atoms lie on the surface, and break none of its back bonds.", "r²SCAN+rVV10": -4.87, "RPBE": -4.38, "rev-vdW-DF2": -4.59, "HSE06": -4.78}, {"member": "bare Si₀.₅Ge₀.₅(100), with buckled dimers (p(2×2)), at 4.9 per nm²", "note": "Back bonds broken in the cell: 9. Added atoms that lie beneath a neighbour: 0. Atoms other than H, N, O, S and halogens that lie over 1.2 Å from the starting places that they best match: 2 Ge (up to 4.1 Å) and 2 Si (up to 3.9 Å). New bonds among the surface's own atoms: 4 Ge–Ge, 2 Si–Si and 2 Ge–Si.", "r²SCAN+rVV10": -4.63, "RPBE": -4.11, "rev-vdW-DF2": -4.35, "HSE06": -4.52}, {"member": "bare diamond(100), with symmetric dimers (2×1), at 11.9 per nm²", "note": "The added atoms lie on the surface, and break none of its back bonds.", "r²SCAN+rVV10": -3.87, "RPBE": -3.33, "rev-vdW-DF2": -3.65, "HSE06": -3.79}], "agreement": {"margin": 0.03, "all methods": {"on_each_member's_sign": {"agree": 4, "disagree": 0}, "on_each_pair's_order": {"agree": 5, "disagree": 0, "too_close_to_tell": 1}}, "RPBE against r²SCAN+rVV10": {"on_each_member's_sign": {"agree": 4, "disagree": 0}, "on_each_pair's_order": {"agree": 5, "disagree": 0, "too_close_to_tell": 1}, "mean_difference": 0.5, "mean_absolute_difference_as_percent_of_the_mean_size": 11.7, "mean_absolute_difference_in_changes_between_members_as_percent_of_their_mean_size": 7.4}, "rev-vdW-DF2 against r²SCAN+rVV10": {"on_each_member's_sign": {"agree": 4, "disagree": 0}, "on_each_pair's_order": {"agree": 6, "disagree": 0}, "mean_difference": 0.268, "mean_absolute_difference_as_percent_of_the_mean_size": 6.2, "mean_absolute_difference_in_changes_between_members_as_percent_of_their_mean_size": 5.2}, "HSE06 against r²SCAN+rVV10": {"on_each_member's_sign": {"agree": 4, "disagree": 0}, "on_each_pair's_order": {"agree": 6, "disagree": 0}, "mean_difference": 0.0975, "mean_absolute_difference_as_percent_of_the_mean_size": 2.3, "mean_absolute_difference_in_changes_between_members_as_percent_of_their_mean_size": 2.7}}}, {"quantity": "the rise of the vacuum level over the slab's inside, in eV", "methods_and_checks": [{"for": ["bare Ge(100), with buckled dimers (p(2×2)), at 4.7 per nm²", "bare Si(100), with buckled dimers (p(2×2)), at 5.1 per nm²", "bare diamond(100), with symmetric dimers (2×1), at 11.9 per nm²"], "about": "r²SCAN+rVV10, on the lowest structures that a search on learned potentials and DFT's relaxations found. A mean or a change counts from the starting surface. RPBE, rev-vdW-DF2 and HSE06 are single points on the r²SCAN+rVV10 structures and lattice, and of those only rev-vdW-DF2 has dispersion. The cell keeps the untreated lattice, so a modified layer can be strained. Energies have no zero-point, thermal or spin–orbit terms, and none is a barrier. Against measurements, r²SCAN+rVV10 overbound atoms on metals by a mean 12% of their bonds (28% for halogens), where RPBE erred by 5%, and its shifts of levels were off by 38%. Both missed our marks. No binding energy was checked on a semiconductor."}, {"for": ["bare Si₀.₅Ge₀.₅(100), with buckled dimers (p(2×2)), at 4.9 per nm²"], "about": "r²SCAN+rVV10, on the lowest structures that a search on learned potentials and DFT's relaxations found. A mean or a change counts from the starting surface. RPBE, rev-vdW-DF2 and HSE06 are single points on the r²SCAN+rVV10 structures and lattice, and of those only rev-vdW-DF2 has dispersion. The cell keeps the untreated lattice, so a modified layer can be strained. Energies have no zero-point, thermal or spin–orbit terms, and none is a barrier. Against measurements, r²SCAN+rVV10 overbound atoms on metals by a mean 12% of their bonds (28% for halogens), where RPBE erred by 5%, and its shifts of levels were off by 38%. Both missed our marks. No binding energy was checked on a semiconductor. A rebuilt layer's shift of levels depends on the structure that its search ended in, which all the methods share. In 76 such layers a second search moved it by a mean 22% (0.24 eV) in r²SCAN+rVV10, and by up to 2 eV, with a change of sign. It moved 78 plain overlayers' shifts by a mean 4%, and seven of those by 0.05 to 0.5 eV."}], "members": [{"member": "bare Ge(100), with buckled dimers (p(2×2)), at 4.7 per nm²", "r²SCAN+rVV10": 1.68, "RPBE": 1.66, "rev-vdW-DF2": 1.7, "HSE06": 1.82}, {"member": "bare Si(100), with buckled dimers (p(2×2)), at 5.1 per nm²", "r²SCAN+rVV10": 0.9, "RPBE": 0.89, "rev-vdW-DF2": 0.93, "HSE06": 1.0}, {"member": "bare Si₀.₅Ge₀.₅(100), with buckled dimers (p(2×2)), at 4.9 per nm²", "r²SCAN+rVV10": 0.63, "RPBE": 0.65, "rev-vdW-DF2": 0.67, "HSE06": 0.73}, {"member": "bare diamond(100), with symmetric dimers (2×1), at 11.9 per nm²", "r²SCAN+rVV10": 1.29, "RPBE": 1.15, "rev-vdW-DF2": 1.16, "HSE06": 1.43}], "agreement": {"margin": 0.03, "all methods": {"on_each_member's_sign": {"agree": 4, "disagree": 0}, "on_each_pair's_order": {"agree": 6, "disagree": 0}}, "RPBE against r²SCAN+rVV10": {"on_each_member's_sign": {"agree": 4, "disagree": 0}, "on_each_pair's_order": {"agree": 6, "disagree": 0}, "mean_difference": -0.0375, "mean_absolute_difference_as_percent_of_the_mean_size": 4.2, "mean_absolute_difference_in_changes_between_members_as_percent_of_their_mean_size": 13.8}, "rev-vdW-DF2 against r²SCAN+rVV10": {"on_each_member's_sign": {"agree": 4, "disagree": 0}, "on_each_pair's_order": {"agree": 6, "disagree": 0}, "mean_difference": -0.01, "mean_absolute_difference_as_percent_of_the_mean_size": 4.9, "mean_absolute_difference_in_changes_between_members_as_percent_of_their_mean_size": 14.7}, "HSE06 against r²SCAN+rVV10": {"on_each_member's_sign": {"agree": 4, "disagree": 0}, "on_each_pair's_order": {"agree": 6, "disagree": 0}, "mean_difference": 0.12, "mean_absolute_difference_as_percent_of_the_mean_size": 10.7, "mean_absolute_difference_in_changes_between_members_as_percent_of_their_mean_size": 4.5}}}]}